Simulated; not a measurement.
{"formula": "C12H22N4O2", "space_group": "Fdd2", "property": "electric field gradients and quadrupole couplings", "method": {"name": "r²SCAN+rVV10", "program": "dft", "known_error": "In our tests on 74 crystals, 83 quadrupole couplings of various elements lay typically 10% from the measured ones, and within 25% four times in five, though small ones can be far off."}, "notes": ["The gradients are for atoms at rest. Vzz is the tensor's principal value of largest size. A coupling is the size of eQVzz/h, for the isotope's tabulated quadrupole moment Q (Stone, IAEA, INDC(NDS)-0833, 2021). A site's number counts its element's sites in the structure's order.", "Our tests had no ²H, and no ¹⁴N in a molecule. Where water or a CH₃, NH₃ or NH₄ group turns, a measured coupling is an average, and can be far smaller.", "The remaining notes are on the crystal's structure and ground state.", "In a crystal of molecules, the gap in r²SCAN+rVV10 was typically 35 to 45% narrower than by G₀W₀ in our tests."], "values": {"sites": {"C1": {"Vzz_1e21_V_per_m2": 1.79, "asymmetry": 0.48}, "C2": {"Vzz_1e21_V_per_m2": 2.62, "asymmetry": 0.7}, "C3": {"Vzz_1e21_V_per_m2": 3.03, "asymmetry": 0.3}, "C4": {"Vzz_1e21_V_per_m2": 2.14, "asymmetry": 0.05}, "C5": {"Vzz_1e21_V_per_m2": 2.18, "asymmetry": 0.15}, "C6": {"Vzz_1e21_V_per_m2": 3.28, "asymmetry": 0.22}, "H1": {"Vzz_1e21_V_per_m2": 2.51, "asymmetry": 0.06, "isotope": "2H", "quadrupole_coupling_size_MHz": 0.173, "highest_NQR_line_MHz": 0.133}, "H2": {"Vzz_1e21_V_per_m2": 2.56, "asymmetry": 0.05, "isotope": "2H", "quadrupole_coupling_size_MHz": 0.177, "highest_NQR_line_MHz": 0.135}, "H3": {"Vzz_1e21_V_per_m2": 2.5, "asymmetry": 0.04, "isotope": "2H", "quadrupole_coupling_size_MHz": 0.173, "highest_NQR_line_MHz": 0.132}, "H4": {"Vzz_1e21_V_per_m2": 2.72, "asymmetry": 0.04, "isotope": "2H", "quadrupole_coupling_size_MHz": 0.188, "highest_NQR_line_MHz": 0.143}, "H5": {"Vzz_1e21_V_per_m2": 2.67, "asymmetry": 0.06, "isotope": "2H", "quadrupole_coupling_size_MHz": 0.185, "highest_NQR_line_MHz": 0.141}, "H6": {"Vzz_1e21_V_per_m2": 2.76, "asymmetry": 0.06, "isotope": "2H", "quadrupole_coupling_size_MHz": 0.191, "highest_NQR_line_MHz": 0.146}, "H7": {"Vzz_1e21_V_per_m2": 2.71, "asymmetry": 0.08, "isotope": "2H", "quadrupole_coupling_size_MHz": 0.187, "highest_NQR_line_MHz": 0.144}, "H8": {"Vzz_1e21_V_per_m2": 2.77, "asymmetry": 0.06, "isotope": "2H", "quadrupole_coupling_size_MHz": 0.191, "highest_NQR_line_MHz": 0.146}, "H9": {"Vzz_1e21_V_per_m2": 2.72, "asymmetry": 0.06, "isotope": "2H", "quadrupole_coupling_size_MHz": 0.188, "highest_NQR_line_MHz": 0.144}, "H10": {"Vzz_1e21_V_per_m2": 2.75, "asymmetry": 0.2, "isotope": "2H", "quadrupole_coupling_size_MHz": 0.19, "highest_NQR_line_MHz": 0.152}, "H11": {"Vzz_1e21_V_per_m2": 2.77, "asymmetry": 0.07, "isotope": "2H", "quadrupole_coupling_size_MHz": 0.191, "highest_NQR_line_MHz": 0.146}, "O": {"Vzz_1e21_V_per_m2": -12.7, "asymmetry": 0.46, "isotope": "17O", "quadrupole_coupling_size_MHz": 7.86, "highest_NQR_line_MHz": 2.27}, "N1": {"Vzz_1e21_V_per_m2": -11.6, "asymmetry": 0.03, "Vzz_axis": "at 71° to its shortest bond (to C)", "isotope": "14N", "quadrupole_coupling_size_MHz": 5.72, "highest_NQR_line_MHz": 4.33}, "N2": {"Vzz_1e21_V_per_m2": -6.53, "asymmetry": 0.44, "Vzz_axis": "at 89° to the line to its nearest atom, an H", "isotope": "14N", "quadrupole_coupling_size_MHz": 3.23, "highest_NQR_line_MHz": 2.77}}}, "structure": {"cell": {"a": 15.702, "b": 28.167, "c": 6.034}, "sites": [["C", "16b", 0.0236, 0.1841, 0], ["C", "16b", 0.0445, 0.4945, 0.0544], ["C", "16b", 0.0461, 0.4943, 0.8114], ["C", "16b", 0.0325, 0.1006, 0.0409], ["C", "16b", 0.0569, 0.1341, 0.6847], ["C", "16b", 0.0589, 0.2296, 0.9023], ["H", "16b", -0.0107, 0.1308, 0.6352], ["H", "16b", 0.0361, 0.4047, 0.509], ["H", "16b", 0.0454, 0.3167, 0.4633], ["H", "16b", 0.0207, 0.2594, 0.9624], ["H", "16b", 0.0305, 0.1853, 0.1805], ["H", "16b", 0.0417, 0.1053, 0.2193], ["H", "16b", 0.0542, 0.2297, 0.7225], ["H", "16b", 0.0664, 0.0686, -0.01], ["H", "16b", 0.0864, 0.1629, 0.5913], ["H", "16b", 0.0872, 0.488, 0.3748], ["H", "16b", 0.0894, 0.1012, 0.6387], ["O", "16b", 0.1015, 0.4875, 0.6689], ["N", "16b", 0.0664, 0.1414, 0.9225], ["N", "16b", 0.102, 0.4876, 0.2086]], "relaxed_in": "r²SCAN+rVV10", "starting_structure": "a measured one from the Crystallography Open Database"}, "ground_state": {"method": "r²SCAN+rVV10", "program": "dft", "energy_above_hull_meV_per_atom": 184, "magnetic_order": "none"}, "notes_on_the_results": {"notes": ["By Löwdin's projections, N1's p orbital along the axis of Vzz holds 1.69 electrons, and the two across it 1.12 each on average; N2's p orbital along the axis of Vzz holds 1.56 electrons, and the two across it 1.25 each on average. These counts move charge from anions to cations, so they compare only between sites with like neighbours, and to about 0.03 electron. In our tests such counts followed large changes of a gradient, but not always those of about 10%.", "The remaining notes are on the crystal's structure and ground state.", "Its volume ends 7% smaller than in the measured structure from which it began. The calculation leaves out thermal and zero-point expansion."]}, "run_times": {"this_property": ["r²SCAN+rVV10 single point with electric field gradients (80 atoms, 80 k-points): 36 s on 16 vCPUs (Intel Xeon).", "r²SCAN+rVV10 single point (80 atoms, 80 k-points): 48 s on 16 vCPUs (AMD EPYC).", "Together these used 22 vCPU-minutes."]}}